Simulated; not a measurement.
{"formula": "Tl3Bi2PuSe6", "space_group": "C2/m", "property": "relaxed structure and formation energy", "method": {"name": "r²SCAN+rVV10", "program": "dft", "known_error": "On compounds of Pa to Cm in our tests, with or without rVV10, it missed over 50 measured formation enthalpies by 0.07 to 0.08 eV per atom and 147 volumes by 2.2% on average."}, "notes": ["A learned potential took the relaxation's first steps, and DFT finished it. No distortion of lower symmetry was looked for, except any that an order of spins or orbitals brings, so the crystal may be unstable against one.", "The values with spin–orbit coupling rest on a further run, with no atom moved and the spins started along c. All the others leave it out. With Pa to Cm we haven't tested the coupling's effect on the formation energy against measurement, and it can differ much between functionals and between programs.", "The hull is built from a list of measured and predicted phases of these elements, in the same method. Most of those were relaxed by a learned potential and then loosely by DFT, which in a few left the potential's cell as it was.", "In our tests the cohesive energies of Th to Cm missed by up to 1 eV per atom.", "Without spin–orbit coupling, which lowers free atoms of Tl, Pb, Bi and Po, the cohesive energy is too high.", "The density takes Pu's mass number as 244.", "A label such as Tl1 counts that element's sites, in the structure's order.", "Our list of phases has no other structure of this formula, so none was compared.", "A partly filled 5f shell has several states in r²SCAN, and a calculation can end in one that is up to 0.1 eV per atom above the lowest, with another gap and another ranking of the magnetic orders.", "The moments on plutonium are the spins alone, without the orbital moment, which opposes the spin and is usually as large or larger. The real moments on plutonium, and their order, may be quite different, or they may vanish. With five 5f electrons plutonium's real moment is about 1 μB at most, and with six it is zero, so a larger spin here doesn't mean a larger real moment.", "Plutonium has no stable isotope, so this crystal is radioactive.", "Its band edges weren't searched for again with spin–orbit coupling, so its gap with that may be too wide. Its two gaps alone don't show whether spin–orbit coupling has inverted the bands.", "With spin–orbit coupling a gap in r²SCAN+rVV10 is usually too narrow, unless the bands are inverted, so it needn't be nearer the real one than the gap without.", "r²SCAN+rVV10 can choose the wrong magnetic order, or give one to a crystal that really has none."], "caution": "Some of these results are doubtful; see the notes after them.", "values": {"formation_energy_eV_per_atom": -0.799, "energy_above_hull_meV_per_atom": 2, "cohesive_energy_eV_per_atom": 3.47, "band_gap_eV": 0.79, "gap_is_direct": false, "least_direct_gap_eV": 0.81, "density_g_per_cm3": 8.15, "volume_Å3_per_atom": 29.68, "magnetic_order": "antiferromagnetic", "kind_of_order_is_decided_in_this_method": false, "net_moment_μB_per_formula_unit": 0.0, "formation_energy_with_spin_orbit_eV_per_atom": -0.709, "band_gap_with_spin_orbit_eV": 0.27, "dimensions_of_bonding": 3, "is_polar": false, "nearest_neighbours_Å": {"Pu–Se": 2.93, "Bi–Se": 2.95, "Tl–Se": 3.26}, "neighbours": {"Tl1": "6 Se (4 at 3.26 and 2 at 3.27 Å) [TlSe₆ octahedron, angles 81 to 99°]", "Tl2": "6 Se (2 at 3.26, 2 at 3.27 and 2 at 3.28 Å) [TlSe₆ octahedron, angles 81 to 99°]", "Bi": "6 Se at 2.95 Å [BiSe₆ octahedron]", "Pu": "6 Se (4 at 2.93 and 2 at 2.95 Å) [PuSe₆ octahedron]", "Se1": "1 Pu at 2.95 Å, 2 Bi at 2.95 Å and 3 Tl (2 at 3.26 and 1 at 3.27 Å)", "Se2": "1 Pu at 2.93 Å, 2 Bi at 2.95 Å and 3 Tl (1 at 3.26, 1 at 3.27 and 1 at 3.28 Å)"}, "lowest_mixture_of_other_formulas": [{"formula": "TlBiSe2", "space_group": "R-3m", "share_of_atoms": 0.667, "formation_energy_eV_per_atom": -0.505, "structure_is_from": "the Materials Project"}, {"formula": "TlPuSe2", "space_group": "R-3m", "share_of_atoms": 0.333, "formation_energy_eV_per_atom": -1.394, "structure_is_from": "Alexandria"}], "energy_above_that_mixture_meV_per_atom": 2}, "structure": {"cell": {"a": 7.385, "b": 12.749, "c": 7.956, "beta": 108.03}, "sites": [["Tl", "2a", 0, 0, 0], ["Tl", "4g", 0, 0.3334, 0], ["Bi", "4h", 0, 0.1668, 0.5], ["Pu", "2d", 0, 0.5, 0.5], ["Se", "4i", 0.2391, 0, 0.7155], ["Se", "8j", 0.2376, 0.3346, 0.7146]], "relaxed_in": "r²SCAN+rVV10", "before_relaxation": {"source": "a calculated one from the Alexandria database", "space_group": "C2/m", "cell": {"a": 7.451, "b": 12.905, "c": 8.043, "beta": 107.96}, "sites": [["Tl", "2a", 0, 0, 0], ["Tl", "4g", 0, 0.3326, 0], ["Bi", "4h", 0, 0.1664, 0.5], ["Pu", "2d", 0, 0.5, 0.5], ["Se", "4i", 0.2416, 0, 0.7122], ["Se", "8j", 0.2352, 0.3354, 0.7121]]}}, "notes_on_the_results": {"notes": ["Through its 6 Se, each Tl shares edges with 6 Tl, 4 Bi and 2 Pu, and corners with 4 Bi and 2 Pu. Through its 6 Se, Bi shares edges with 6 Tl, 3 Bi and 3 Pu, and corners with 6 Tl. Through its 6 Se, Pu shares edges with 6 Tl and 6 Bi, and corners with 6 Tl.", "The formation energy is relative to hcp Tl, rhombohedral Bi, distorted δ-Pu (not its usual form, antiferromagnetic in r²SCAN+rVV10, unlike the real metal) and trigonal Se.", "The magnetic order is undecided, since the lowest states are too close to rank with confidence. The spins lie 7.4 Å or more apart and hardly couple, so they would be paramagnetic at all but the lowest temperatures.", "Its gap is called direct or indirect in the zone of the magnetic cell, which is twice as large as the crystal's primitive cell and folds its bands. r²SCAN puts the filled 5f levels of plutonium too high and the empty ones too low, so the real gap may be much wider than r²SCAN's.", "A run with spin–orbit coupling can settle in several states, so it was started both afresh and from the saved density of a run without the coupling. The two ended 4 meV per Pu atom apart, which is too close to rank. The values with the coupling are those of the start from the density, and the fresh start had a gap of 0.19 eV. These starts can't rule out a still lower state. Each run that read the density was on the DFT code, and its time includes a repeat of the run that saved it."]}, "run_times": {"relaxation_and_ground_state": ["The learned potential PET-OMat, first guess at the structure, which DFT may not use (12 atoms): 9 s on 4 vCPUs (Intel Xeon).", "r²SCAN+rVV10 single point (12 atoms, 3×3×3 k-mesh, spin-polarised): 4.9 min on 4 vCPUs (Intel Xeon).", "r²SCAN+rVV10 single point, 8 runs (spin-polarised): from 38 s to 8.0 min (both of those: 24 atoms, 32 k-points, light settings) on 16 vCPUs (Intel Xeon), summing to 22 min.", "r²SCAN+rVV10 relaxation, 4 runs (spin-polarised): from 3.0 min (12 atoms, 128 k-points, 2 steps) to 6.6 min (24 atoms, 64 k-points, 2 steps) on 16 vCPUs (Intel Xeon), summing to 18 min.", "r²SCAN+rVV10 single point with band energies, 3 runs (24 atoms, spin-polarised): from 2.5 min (64 k-points, bands at 25 k-points) to 7.5 min (64 k-points, bands at 94 k-points) on 16 vCPUs (Intel Xeon), summing to 15 min.", "r²SCAN+rVV10+SOC single point with band energies, 2 runs (24 atoms, 18 k-points, bands at 11 k-points): 24 to 25 min each on 16 vCPUs (Intel Xeon).", "Together these used 28 vCPU-hours."]}}